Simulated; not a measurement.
{"formula": "Ca4SeS3", "space_group": "P4/mmm", "property": "effective masses", "method": {"name": "r²SCAN without spin–orbit coupling or phonons, as the bare bands' conductivity masses, averaged over each edge's carriers at 300 K", "program": "The DFT code and BoltzTraP2 26.3.1", "known_error": "In our tests against HSE06 with spin–orbit coupling, r²SCAN's mean masses were 8% off for the electrons of 12 semiconductors and 13% off for the holes of nine, which were mostly too light."}, "notes": ["A carrier's mass is the harmonic mean over directions.", "The distance to the next band is the least at one k-point, among the states within 0.1 eV of the edge.", "Spin–orbit coupling splits a degenerate valence top, and can make the holes' density-of-states mass lighter.", "The remaining notes are on the crystal's structure and ground state.", "The gap in r²SCAN is typically 20 to 30% too narrow, by our tests."], "values": {"electron_mass_mₑ": 0.43, "electron_masses_by_direction_mₑ": {"in the ab plane": 0.42, "along c": 0.44}, "electron_density_of_states_mass_mₑ": 0.99, "effective_density_of_conduction_states_at_300_K_per_cm3": 2.5e+19, "conduction_bottom_at": "Γ", "distance_to_the_next_conduction_band_eV": 0.0, "hole_mass_mₑ": 0.81, "hole_masses_by_direction_mₑ": {"in the ab plane": 0.67, "along c": 1.4}, "hole_density_of_states_mass_mₑ": 1.3, "effective_density_of_valence_states_at_300_K_per_cm3": 3.9e+19, "valence_top_at": "Γ", "distance_to_the_next_valence_band_eV": 0.0}, "structure": {"cell": {"a": 4.073, "c": 11.509}, "sites": [["Ca", "1a", 0, 0, 0], ["Ca", "1b", 0, 0, 0.5], ["Ca", "2h", 0.5, 0.5, 0.2552], ["Se", "1c", 0.5, 0.5, 0], ["S", "1d", 0.5, 0.5, 0.5], ["S", "2g", 0, 0, 0.2524]], "relaxed_in": "r²SCAN", "starting_structure": "a calculated one from the Open Quantum Materials Database"}, "ground_state": {"method": "r²SCAN", "program": "dft", "energy_above_hull_meV_per_atom": 10, "magnetic_order": "none"}, "notes_on_the_results": {"notes": ["Two bands meet at the valence top."]}, "run_times": {"this_property": ["r²SCAN single point with band energies, 2 runs (8 atoms, 50 k-points): 12 s (bands at 40 k-points) and 18 s (bands at 106 k-points) on 4 vCPUs (AMD EPYC).", "r²SCAN single point with band energies, 4 runs (8 atoms, 50 k-points): from 9 s (bands at 197 k-points) to 16 s (bands at 320 k-points) on 16 vCPUs (AMD EPYC), summing to 53 s.", "BoltzTraP2, band interpolation and Boltzmann transport (8 atoms, 6 bands, 511 irreducible k-points): 19 s on 4 vCPUs (AMD EPYC).", "Together these used 17 vCPU-minutes."]}}